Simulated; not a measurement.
{"formula": "Zr2Co3Ru", "space_group": "P6_3/mmc", "property": "electric field gradients and quadrupole couplings", "method": {"name": "r²SCAN", "program": "dft", "known_error": "In our tests on 74 crystals, none a known magnet or with a U, 83 quadrupole couplings lay typically 10% from the measured ones, but small ones can be far off, and in four salts with nearly degenerate d orbitals Fe's Mössbauer splittings were mostly 1.6 to 3 times too large."}, "notes": ["The gradients are for atoms at rest. Vzz is the tensor's principal value of largest size. A coupling is the size of eQVzz/h, for the isotope's tabulated quadrupole moment Q (Stone, IAEA, INDC(NDS)-0833, 2021).", "The remaining notes are on the crystal's structure and ground state.", "r²SCAN puts the magnetic metals Cr, Fe and Co too low in energy beside many of their compounds, so one that has been made can seem unstable, most of all where that element is among its competing phases.", "r²SCAN can give a metal moments that are too large, or that the real one lacks, and can choose the wrong order."], "caution": "Some of these results are doubtful; see the notes after them.", "values": {"sites": {"Zr": {"Vzz_1e21_V_per_m2": -0.48, "asymmetry": 0.0, "isotope": "91Zr", "quadrupole_coupling_size_MHz": 2.05, "highest_NQR_line_MHz": 0.615}, "Co": {"Vzz_1e21_V_per_m2": 0.44, "asymmetry": 0.87, "Vzz_axis": "at 33° to its shortest bond (to Co)", "isotope": "59Co", "quadrupole_coupling_size_MHz": 4.45, "highest_NQR_line_MHz": 0.877}, "Ru": {"Vzz_1e21_V_per_m2": -6.13, "asymmetry": 0.0, "isotope": "101Ru", "quadrupole_coupling_size_MHz": 68.2, "highest_NQR_line_MHz": 20.5}}}, "structure": {"cell": {"a": 4.847, "c": 8.613}, "sites": [["Zr", "4f", "1/3", "2/3", 0.0718], ["Co", "6h", 0.8297, 0.6594, 0.25], ["Ru", "2a", 0, 0, 0]], "relaxed_in": "r²SCAN", "starting_structure": "a calculated one from the Alexandria database"}, "ground_state": {"method": "r²SCAN", "program": "dft", "energy_above_hull_meV_per_atom": 112, "magnetic_order": "antiferromagnetic", "kind_of_order_is_decided_in_this_method": false}, "notes_on_the_results": {"notes": ["By Löwdin's projections, Co's d orbitals hold 7.76 electrons, and dxy + dx²−y² − (dxz + dyz)/2 − dz² is +0.11, with z along the axis of Vzz. These counts move charge from anions to cations, so they compare only between sites with like neighbours, and to about 0.03 electron. A positive imbalance makes Vzz more positive, but uneven p orbitals, which aren't counted, often outweigh it.", "At Zr and Ru, a coarser mesh of k-points may change the gradient by up to a quarter, or by 0.04 × 10²¹ V/m² where it is small.", "The gradients are those of the magnetic state, whose order, uneven filling of the orbitals or slight distortion can give a site a gradient or an asymmetry that the structure's symmetry forbids. Where it makes a site's atoms differ, the largest is given. Vzz runs from −0.48 to +0.06 at Zr and from −6.13 to −3.86 at Ru. An NQR line leaves out the hyperfine field of that order, which would split it.", "Where the asymmetry is near 1, Vzz's sign and axis say little.", "The remaining notes are on the crystal's structure and ground state.", "Another structure of this formula, one built by analogy with a form of Zr₂FeCo₃, in space group R-3m, lies 13 meV per atom below the crystal.", "The magnetic order is undecided, since the lowest states are too close to rank with confidence.", "In its magnetic order, a distortion shifts atoms by up to 0.02 Å, which is averaged out in the structure that is given."]}, "run_times": {"this_property": ["r²SCAN single point with electric field gradients, 2 runs (24 atoms, spin-polarised): 48 s (300 k-points) and 89 s (676 k-points) on 16 vCPUs (AMD EPYC).", "r²SCAN single point (24 atoms, 300 k-points, spin-polarised): 62 s on 16 vCPUs (AMD EPYC).", "Together these used 53 vCPU-minutes."]}}